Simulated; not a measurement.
{"material": "amorphous In₄₇Sn₃₁Si₂₂ oxide", "nominal_atomic_percent": {"In": 17.0, "O": 63.83, "Si": 7.96, "Sn": 11.21}, "how_its_cells_were_made": "The learned potential PET-MAD-S 1.6 cooled 6 melts of about 100 atoms (starting temperature 3500 to 4400 K) at 76 to 97 K/ps, with its pressure corrected to DFT's, to 45% of their starting temperature, and then to 300 K in a few ps. VASP, in r²SCAN+rVV10 without spin, then relaxed each glass's atoms and volume at 0 K. Springs kept the hot anions from pairing. So fast a quench leaves more disorder than a real glass has, and the composition may really crystallise or unmix.", "cell": "Number 4 of 6. One cell's values scatter about the glass's.", "atoms_in_the_cell": {"In": 18, "O": 65, "Si": 8, "Sn": 11}, "structure": {"method": "A learned potential's quench, last relaxed in r²SCAN+rVV10 by our DFT code.", "cubic_cell_side_angstrom": 10.931, "positions_angstrom": {"In": [[6.43, 6.49, 7.82], [5.43, 10.04, 7.66], [9.85, 2.8, 5.55], [10.23, 8.76, 0.17], [0.38, 0.03, 5.72], [0.82, 1.09, 0.43], [2.37, 6.3, 6.55], [5.87, 1.94, 10.66], [7.81, 5.47, 5.05], [7.62, 0.46, 5.64], [5.62, 10.42, 2.36], [3.74, 9.7, 10.63], [4.63, 4.68, 4.82], [9.17, 2.06, 9.05], [9.46, 10.45, 3.05], [3.75, 1.5, 5.9], [1.46, 9.03, 8.3], [6.56, 8.44, 4.79]], "O": [[5.98, 8.34, 8.83], [2.36, 4.34, 7.43], [2.51, 8.16, 9.95], [10.65, 6.81, 3.47], [5.72, 1.05, 6.59], [8.2, 2.87, 2.55], [7.79, 2.57, 5.68], [4.76, 9.34, 5.79], [0.32, 5.9, 5.99], [2.44, 8.33, 6.59], [7.37, 10.34, 3.73], [2.68, 8.69, 4.05], [5.93, 4.93, 9.31], [4.91, 3.68, 6.75], [8.89, 5.84, 1.73], [3.84, 0.15, 3.53], [3.58, 5.41, 10.35], [3.53, 2.91, 4.49], [5.79, 9.46, 0.29], [3.32, 10.24, 8.42], [6.18, 3.75, 1.09], [8.23, 9.06, 9.97], [8.76, 7.33, 7.59], [0.25, 1.73, 9.43], [10.66, 9.63, 9.32], [7.36, 9.49, 6.6], [5.14, 0.49, 9.28], [2.62, 0.63, 10.37], [1.84, 1.25, 2.24], [3.27, 9.0, 1.6], [4.11, 2.68, 9.57], [2.75, 1.71, 7.79], [8.82, 0.47, 7.69], [4.63, 0.9, 1.1], [9.22, 8.57, 2.0], [7.18, 2.47, 9.02], [0.74, 10.0, 1.06], [5.73, 2.09, 3.12], [1.3, 4.72, 3.81], [9.91, 1.03, 1.65], [10.74, 9.33, 6.78], [3.12, 3.78, 1.98], [2.2, 6.23, 1.74], [6.47, 4.47, 3.79], [10.1, 3.71, 7.62], [7.53, 1.08, 0.65], [9.54, 0.81, 4.79], [6.17, 6.6, 5.71], [5.39, 8.49, 3.13], [0.4, 10.06, 3.83], [0.51, 4.13, 1.43], [6.79, 7.01, 10.93], [7.66, 4.84, 7.07], [3.43, 6.27, 4.58], [0.92, 6.82, 8.37], [0.67, 2.04, 6.28], [0.8, 4.55, 9.71], [4.21, 6.22, 7.62], [9.23, 3.03, 0.09], [9.01, 5.42, 9.61], [8.17, 7.22, 3.95], [4.96, 6.01, 2.09], [9.65, 4.58, 4.5], [2.5, 10.75, 5.74], [0.04, 6.83, 0.18]], "Si": [[9.21, 7.08, 2.71], [8.68, 2.02, 1.25], [3.16, 9.27, 5.5], [0.06, 5.55, 4.42], [3.54, 1.04, 9.07], [6.73, 8.48, 10.31], [1.81, 4.69, 2.23], [6.63, 3.32, 2.64]], "Sn": [[3.72, 7.36, 2.8], [5.5, 5.53, 0.3], [6.69, 3.04, 7.24], [4.06, 4.46, 8.57], [10.08, 5.83, 8.01], [10.04, 4.97, 0.28], [1.8, 6.34, 10.31], [3.7, 1.99, 2.62], [9.09, 9.36, 7.96], [2.03, 10.18, 2.69], [1.08, 3.0, 8.11]]}}, "density": {"method": "The volume that VASP's r²SCAN+rVV10 gave after the learned potential's quench.", "known_error": "It was 4% from the measured density (root mean square) in 45 oxide glasses and dense films.", "g_per_cm3": 5.9}, "thermal_conductivity": {"method": "Calculated by the harmonic theory of Allen and Feldman, in r²SCAN+rVV10 without spin, by our plane-wave PAW DFT code. That relaxed the cell's atoms again at its volume, to 0.003 eV/Å, and found its force constants by perturbation theory, at 500 eV and Γ. They were interpolated to 4×4×4 wavevectors, with the long-ranged forces of the Born charges. A mode's diffusivity sums its couplings to the others by the heat flux, and we gave that sum's delta function a Gaussian's standard deviation of 1.1 meV, which is four spacings of the lower half of the modes. The modes have Bose–Einstein statistics, and the structure is frozen at every temperature. Anharmonicity, the long free paths of sound waves, any electrons' heat and a film's interfaces are left out.", "known_error": "It usually reads low, and it failed its check on films. For about 55 bulk oxide glasses at room temperature, it gave a median 0.8 of the measured value, and 0.65 to 1.1 for eight in ten. About a quarter of those were measured as diffusivities, which we multiplied by our own heat capacities. For 19 oxide and nitride films the median was 0.8 too, but that range was 0.5 to 1.6, and it predicted the changes between one laboratory's films no better than assuming none. In–Zn and In–Ga–Zn oxides read 0.45 to 0.75, and no oxide of Hf or Zr could be checked. Other temperatures are nearly unchecked, and the cold values can be much lower still, as Si₃N₄'s was at 100 K.", "cautions": ["Some of these results are doubtful; see the notes after them."], "at_300_k_w_per_m_k": 0.688, "along_x_y_and_z_at_300_k_w_per_m_k": [0.694, 0.708, 0.661], "by_temperature_w_per_m_k": {"100 K": 0.394, "150 K": 0.511, "200 K": 0.592, "250 K": 0.648, "300 K": 0.688, "400 K": 0.737, "500 K": 0.765, "600 K": 0.781}, "notes_on_the_results": {"cautions": ["In this cell, some interpolated modes away from Γ are imaginary, and are left out."]}}, "dielectric_response": {"method": "Perturbation theory in r²SCAN+rVV10 by our DFT code, on a shifted 2×2×2 mesh, with the ions' part from the harmonic modes at Γ. One soft mode can dominate that part in a cell.", "known_error": "These weren't themselves checked against measurements. In 356 oxide cells both constants were a median 2% above those of a method in VASP, whose static constant erred by about 25% against measured oxides. That one was 1.6 to 1.8 times too high for five of nine films with much La or Zr, and only 0.4 to 0.6 of the four highest measured constants, those of Nb₂O₅, SrTa₂O₆, LaLuO₃ and a bismuth borate.", "electronic_dielectric_constant": 3.9, "static_dielectric_constant": 18.6, "mean_born_charges_e": {"In": 3.3, "O": -2.0, "Si": 3.36, "Sn": 3.97}}, "run_times": ["r²SCAN+rVV10 relaxation, perturbation theory with a field and Allen–Feldman sums in our DFT code (102 atoms): 626 s on 16 vCPUs (AMD EPYC)."]}